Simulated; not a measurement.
{"formula": "LuPd2In", "space_group": "Fm-3m", "property": "Raman spectrum", "method": {"name": "harmonic modes at Γ, from force constants by perturbation theory in r²SCAN", "program": "The DFT code, with our own scripts for the modes and their symmetries", "known_error": "In our tests on 8 metals, half of 23 measured Raman lines were met within 2.1%, but three were 13 to 15% off."}, "notes": ["The lines' areas aren't calculated.", "The k-points can move a metal's low modes far: in our tests a denser mesh raised one by half in one metal, and made a large imaginary one real in another."], "caution": "Some of these results are doubtful; see the notes after them.", "values": {"lines_allowed_by_symmetry": 1, "strongest_line_cm-1": 88, "strongest_line_percent_of_area": null, "strongest_line_efficiency_1e-9_per_cm_per_sr": null, "total_efficiency_1e-9_per_cm_per_sr": null, "lines": [{"frequency_cm-1": 88, "symmetry": "T2g", "kinetic_energy_and_motion": "Pd 100%"}], "optical_modes_by_where_symmetry_allows_them": {"Raman": "T2g", "infrared": "2T1u"}}, "structure": {"cell": {"a": 6.663}, "sites": [["Lu", "4a", 0, 0, 0], ["Pd", "8c", 0.25, 0.25, 0.25], ["In", "4b", 0.5, 0.5, 0.5]], "relaxed_in": "r²SCAN", "starting_structure": "a calculated one from the Materials Project"}, "ground_state": {"method": "r²SCAN", "program": "dft", "energy_above_hull_meV_per_atom": 0, "magnetic_order": "none"}, "notes_on_the_results": {"notes": ["In r²SCAN the crystal has no gap, so any laser would be in resonance.", "A separate calculation of its harmonic spectrum, by frozen waves, found no imaginary mode at its own wavevectors.", "The remaining notes are on the crystal's structure and ground state.", "Learned potentials relaxed some other structures of this formula and put them higher, and DFT didn't calculate them, so one may still be lower."]}, "run_times": {"this_property": ["r²SCAN DFPT Γ-point phonons with their ground state (4 atoms, 14×14×14 k-mesh): 3.8 min on 16 vCPUs (Intel Xeon)."]}}